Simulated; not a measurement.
{"formula": "Sr3NiGa2", "space_group": "Pnma", "property": "plasma frequency and Fermi velocity", "method": {"name": "r²SCAN", "program": "The DFT code and BoltzTraP2 26.3.1", "known_error": "In our tests on 28 metals, its plasma frequencies missed the measured ones by 13% in the median and were mostly too high, most of all in the magnets Fe and FeSn, at 1.7 and 2.6 times the measured."}, "notes": ["BoltzTraP2 interpolated the bands from 2520 irreducible k-points. The sums over the Fermi surface are at 300 K, without spin–orbit coupling. The plasma frequency is Drude's, unscreened. All electrons are taken to have one mean free path λ, which isn't calculated. Correlations that make electrons heavier are left out."], "structure": {"cell": {"a": 12.389, "b": 4.479, "c": 12.936}, "sites": [["Sr", "4c", 0.0719, 0.25, 0.121], ["Sr", "4c", 0.1975, 0.25, 0.7978], ["Sr", "4c", 0.3937, 0.25, 0.057], ["Ni", "4c", 0.123, 0.25, 0.3585], ["Ga", "4c", 0.275, 0.25, 0.4754], ["Ga", "4c", 0.4463, 0.25, 0.816]], "relaxed_in": "r²SCAN", "starting_structure": "a calculated one from the Alexandria database"}, "values": {"plasma_frequency_eV": 1.99, "rms_fermi_velocity_1e5_m_per_s": 2.23, "resistivity_times_mean_free_path_1e-16_ohm_m2": 31.2, "lowest_plasma_frequency_eV": 1.18, "highest_plasma_frequency_eV": 2.87, "resistivity_times_mean_free_path_along_best_axis_1e-16_ohm_m2": 16.6, "resistivity_times_mean_free_path_along_worst_axis_1e-16_ohm_m2": 67.8}, "ground_state": {"method": "r²SCAN", "program": "dft", "energy_above_hull_meV_per_atom": 68, "magnetic_order": "none"}, "notes_on_the_results": {"notes": ["The plasma frequency is 2.87 eV along b, 1.51 along a and 1.18 along c, with a root mean square of 1.99. On their own k-mesh, these sums have 0.92 states per eV and atom at the Fermi level.", "The resistivity times λ is 16.6 × 10⁻¹⁶ Ω m² along b, 47.0 along a and 67.8 along c, with a harmonic mean of 31.2."]}, "run_times": {"this_property": ["r²SCAN single point with band energies, 14 runs (24 atoms, 84 k-points): from 46 s (bands at 28 k-points) to 5.3 min (bands at 840 k-points) on 16 vCPUs (Intel Xeon), summing to 39 min.", "BoltzTraP2, band interpolation and Boltzmann transport, 6 runs (24 atoms, 17 bands): from 4 s (28 irreducible k-points) to 59 s (2,520 irreducible k-points) on 4 vCPUs (AMD EPYC), summing to 87 s.", "Together these used 10 vCPU-hours."]}}